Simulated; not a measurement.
{"material": "Ruddlesden–Popper Sr₃Ti₂O₇ with 2 Sn for Ti in 2 formula units, in the lowest arrangement found, stress-free", "wanted": "its permittivity, soft modes and gap, as a capacitor's dielectric", "series": ["Ruddlesden–Popper Sr₃Ti₂O₇ with 2 M for Ti in 2 formula units, in the lowest arrangement found, stress-free: M changes", "Ruddlesden–Popper Sr₃Ti₂O₇ with n times 1 Sn for Ti, in the lowest arrangement found, stress-free: the share changes"], "method": "Plane-wave PAW DFT in VASP 6.6.1 (a patched build, r10), at 0 K and without spin, in a neutral periodic cell, Sr₆Ti₂Sn₂O₁₄. It has a cutoff of 600 eV, mostly the GW potentials, a correction for Pulay stress, and 16 k-points, moved a quarter of a step off Γ. The learned potential PET-MAD relaxed all 3 distinct arrangements of the added and missing atoms. It then searched for distortions from 40 shaken starts, and PBEsol relaxed its lowest 3 minima and went on from the lowest. Each functional relaxed the atoms and the lattice itself, and went on downhill wherever a vibration at Γ was unstable, alone or with a strain, whose stiffness was taken from the learned potential. So only distortions with this cell's period were tried. Force constants are by central differences: along all 69 directions in PBEsol, and along the soft and polar ones (15 in r²SCAN+rVV10 and 13 in the LDA) in the others, with PBEsol's between the rest. Optical permittivities and Born charges are by perturbation theory, which VASP doesn't have for meta-GGAs. So each permittivity that is labelled r²SCAN+rVV10 has that functional's structure and forces, but PBEsol's optical part and Born charges on that structure. For fields of 1 MV/cm, the atoms are relaxed at fixed strain under the field's forces on their zero-field Born charges, with the symmetry that the field leaves. Gaps are on a finer mesh through Γ. A hybrid's is for the r²SCAN+rVV10 structure, as PBEsol's gap there plus the hybrid's change from it on a coarse mesh. The dielectric-dependent hybrid is PBE0 with its share of exact exchange set to 1 over PBEsol's mean optical permittivity there.", "definitions": "Permittivities are relative and at fixed strain, for one domain with classical ions at 0 K, and have no part from moving walls, hopping defects or carriers. a, b and c are the conventional axes of the ideal Ruddlesden–Popper structure, as this cell deforms them. Where it shears them, values along a, b and c are along the three perpendicular directions that lie nearest to them. A mean is a third of the trace. A numerical range is for every force constant being 0.1 eV/Å² stiffer or softer, and a permittivity is given as over a value where a direction that carries a dipole is too flat to resolve. The permittivity between two fields is the change in electric displacement over the change in field, each applied to the relaxed cell. An axis's soft mode is the lowest transverse vibration that gives at least a tenth of the ions' permittivity along it, or else the one that gives most. Where several give about a tenth, a slight change in the forces can change which that is. A negative frequency is an imaginary one. A polar distortion is one that allows a polarisation which the ions on their ideal sites wouldn't, and may be only a dopant's off-centring. Shifts are from the nearest ideal sites, less the anions' mean shift. Their polarisation has no part from the electrons, and includes that of the atoms that move around a dopant or vacancy, which isn't ferroelectricity. Space groups hold within 0.012 Å, and coordinations are Hoppe's effective ones. A cell's framework is the bonds of the cations on Ti's sites, up to 1.3 times each one's mean length. The cell counts as its phase while it keeps most of the ideal framework's bonds, gains few others, and keeps roughly its shape, so it may be tilted, distorted, or rebuilt around a dopant.", "known_errors": ["Against measurements, where the first method is judged by marks that were set beforehand. In these checks alone, a cell with any polar distortion counts as having a 1/ε of 0, since none of the measured crystals is ferroelectric.", "1/ε of titanates and KTaO₃ at room temperature, in r²SCAN+rVV10, PBEsol and the LDA: 5 values are off by a mean 46%, 61% and 32%, or with signs −43%, −61% and −12% (mark 20%). That misses. Scored again afterwards, with each polar cell's own permittivity: 5 values are off by a mean 36%, 42% and 32%, or with signs −33%, −41% and −12%.", "1/ε of rutile, titanates and BaZrO₃ under 50 K, in r²SCAN+rVV10, PBEsol and the LDA: 6 values are off by a mean 32%, 49% and 31%, or with signs −27%, −49% and −2.7% (mark 20%). That misses.", "1/ε between undoped oxides or their axes, in r²SCAN+rVV10, PBEsol and the LDA: 20 changes are off by 23%, 24% and 26% of their mean size (mark 50%); the sign is right in 20, 20 and 20 of 20 (mark 80%). That passes. Scored again afterwards, with each polar cell's own permittivity: 20 changes are off by 24%, 26% and 26% of their mean size; the sign is right in 20, 19 and 20 of 20.", "1/ε with doping or alloying, in rutile, perovskites and MgO, where Al in rutile has only a sign, in r²SCAN+rVV10, PBEsol and the LDA: 7 changes are off by 132%, 122% and 136% of their mean size (mark 50%); the sign is right in 8, 5 and 7 of 10 (mark 80%). That misses. Scored again afterwards, with each polar cell's own permittivity: 7 changes are off by 62%, 72% and 63% of their mean size; the sign is right in 8, 6 and 7 of 10.", "Whether a crystal, alloy or strained film is ferroelectric when cold, in r²SCAN+rVV10, PBEsol and the LDA: it's right in 17, 15 and 17 of 19 (mark 80%). That passes.", "SrTiO₃'s permittivity between ±1 MV/cm at room temperature, from a fit that is probably extrapolated, and which of two directions in rutile a field lowers more, in r²SCAN+rVV10, PBEsol and the LDA: 1 value is off by 39%, 54% and 17%, or with signs 39%, 54% and 17% (mark 30%); the sign is right in 1, 1 and 1 of 1 (mark 100%). That misses.", "Undoped oxides' soft modes at room temperature, in r²SCAN+rVV10, PBEsol and the LDA: 11 values are off by a mean 17%, 27% and 15%, or with signs −14%, −27% and −9% (mark 15%). That misses.", "Undoped oxides' lattice constants at room temperature, in r²SCAN+rVV10, PBEsol and the LDA: 12 values are off by a mean 0.2%, 0.3% and 1.2%, or with signs −0.2%, −0.3% and −1.2% (mark 0.5%). That passes.", "Undoped oxides' optical permittivity, which for the first method is PBEsol's on its structure, in r²SCAN+rVV10, PBEsol and the LDA: 7 values are off by a mean 15%, 16% and 15%, or with signs 15%, 16% and 15% (mark 10%). That misses.", "Undoped oxides' gaps, mostly optical ones, in HSE06, the dielectric-dependent hybrid, r²SCAN+rVV10, PBEsol and the LDA: 18 values are off by a mean 8%, 6%, 29%, 42% and 40%, or with signs −2.6%, 3.0%, −29%, −42% and −40% (mark 10%); 11 changes are off by 38%, 20%, 38%, 48% and 43% of their mean size (mark 50%); the sign is right in 10, 11, 10, 9 and 10 of 11 (mark 80%). That passes.", "A ferroelectric cell's permittivity is that of one frozen domain. So a dopant or strain that makes it more polar can lower it here, and yet raise it at room temperature, by bringing the Curie point nearer. No such permittivity has a check against measurements.", "A finer k-mesh moved a soft mode's force constant by up to 0.1 eV/Å² in rutile, anatase and SrTiO₃, which is about 3% of a permittivity of 100, and 30% of one of 1,000. Equivalent axes can differ by as much. Four cases were repeated whole on finer meshes, which moved their gaps by under 1%.", "In the first 63 repeats in Quantum ESPRESSO, with other potentials, PBEsol's 1/ε differed by a median 3%. Soft crystals differed more: KTaO₃'s permittivity was about 330 here and 2,500 there, and BaO's 109 and 75.", "A doped cell is one arrangement, and not an average over them. So the arrangement, and the cell's shape, can decide the sign of a change, and of a trend with the share.", "The learned potential slightly favours polar forms. Of the first 135 cells that were searched again from another seed, two ended lower, by 1 and 4 meV per formula unit. "], "static_permittivity_along_a_b_c": {"r²SCAN+rVV10": [27.6, 27.6, 17.8], "PBEsol": [32.2, 32.2, 18.8], "LDA": [29.0, 29.0, 17.8]}, "mean_static_permittivity": {"r²SCAN+rVV10": 24.3, "PBEsol": 27.7, "LDA": 25.2}, "principal_static_permittivities": {"r²SCAN+rVV10": [17.7, 23.8, 31.4], "PBEsol": [18.7, 24.5, 39.9], "LDA": [17.7, 22.3, 35.7]}, "optical_permittivity_along_a_b_c": {"PBEsol on the r²SCAN+rVV10 structure": [4.61, 4.61, 4.55], "PBEsol": [4.62, 4.62, 4.55], "LDA": [4.59, 4.59, 4.54]}, "along b (the most polarisable axis in PBEsol)": {"static_permittivity's_numerical_range": {"r²SCAN+rVV10": [26.9, 28.5], "PBEsol": [30.8, 34.6], "LDA": [28.0, 31.1]}, "permittivity_between_fields_of_±1_MV_per_cm": {"r²SCAN+rVV10": 27.6, "PBEsol": 32.3, "LDA": 29.0}, "polarisation_gained_in_each_field_uC_per_cm2": {"r²SCAN+rVV10": [2.36, 2.36], "PBEsol": [2.77, 2.77], "LDA": [2.48, 2.48]}, "energy_stored_in_each_field_J_per_cm3": {"r²SCAN+rVV10": [1.18, 1.18], "PBEsol": [1.38, 1.38], "LDA": [1.24, 1.24]}}, "soft_mode_along_a_b_c_per_cm": {"r²SCAN+rVV10": [131, 131, 185], "PBEsol": [110, 110, 139], "LDA": [117, 117, 146]}, "its_share_of_the_ions'_permittivity": {"r²SCAN+rVV10": [0.29, 0.29, 0.22], "PBEsol": [0.31, 0.31, 0.1], "LDA": [0.34, 0.34, 0.1]}, "the_cell's_lowest_and_highest_optical_vibration_per_cm": {"PBEsol": [26, 780]}, "gap_eV": {"r²SCAN+rVV10": 3.72, "PBEsol": 3.35, "LDA": 3.41, "HSE06": 5.04, "dielectric-dependent hybrid": 5.47}, "dielectric-dependent_hybrid's_share_of_exact_exchange": 0.218, "space_group": {"r²SCAN+rVV10": "P2_1/m", "PBEsol": "P2_1/m", "LDA": "P2_1/m"}, "a_b_c_A": {"r²SCAN+rVV10": [3.976, 3.976, 20.412], "PBEsol": [3.983, 3.983, 20.306], "LDA": [3.945, 3.945, 20.113]}, "angles_deg": {"r²SCAN+rVV10": [89.9, 89.9, 89.7], "PBEsol": [89.9, 89.9, 89.4], "LDA": [89.9, 89.9, 89.4]}, "volume_per_formula_unit_A3": {"r²SCAN+rVV10": 161.35, "PBEsol": 161.1, "LDA": 156.46}, "mean_polar_shift_of_Ti_along_a_b_c_A": {"r²SCAN+rVV10": [0.0, 0.0, 0.0], "PBEsol": [0.0, 0.0, 0.0], "LDA": [0.0, 0.0, 0.0]}, "mean_angle_at_the_anions_that_join_octahedra_deg": {"r²SCAN+rVV10": 171.1, "PBEsol": 168.5, "LDA": 168.3}, "what_explains_them_in_r²SCAN+rVV10": {"by_element": {"Sr": {"mean_bond_A": 2.698, "shortest_bond_A": 2.41, "coordination": 9.1, "largest_shift_A": 0.06, "mean_PBEsol_born_charge_along_a_b_c_e": [2.45, 2.45, 2.64]}, "Sn": {"mean_bond_A": 2.042, "shortest_bond_A": 2.034, "coordination": 6.0, "largest_shift_A": 0.04, "mean_PBEsol_born_charge_along_a_b_c_e": [5.0, 5.0, 4.17]}, "Ti": {"mean_bond_A": 1.952, "shortest_bond_A": 1.934, "coordination": 6.0, "largest_shift_A": 0.08, "mean_PBEsol_born_charge_along_a_b_c_e": [5.91, 5.91, 5.5]}, "O": {"largest_shift_A": 0.22, "mean_PBEsol_born_charge_along_a_b_c_e": [-2.61, -2.61, -2.51]}}, "framework's_bonds": {"ideal": 24, "lost": 0, "new": 0}, "valence_edge": {"over_the_mean_potential_at_the_oxygen_cores_eV": 121.84, "elements'_shares": {"O": 0.97}}, "conduction_edge": {"over_the_mean_potential_at_the_oxygen_cores_eV": 125.56, "elements'_shares": {"Ti": 0.87, "O": 0.07}}}, "changes": {"from": "Ruddlesden–Popper Sr₃Ti₂O₇, stress-free", "1000 over the mean static permittivity": {"r²SCAN+rVV10": 31.2, "PBEsol": 28.9, "LDA": 28.4, "methods_agree_on_the_sign": "yes"}, "the permittivity between fields of ±1 MV/cm along the most polarisable axis": {"r²SCAN+rVV10": -85.4, "PBEsol": -103.7, "LDA": -77.0, "methods_agree_on_the_sign": "yes"}, "the gap, in eV": {"r²SCAN+rVV10": 1.37, "PBEsol": 1.43, "LDA": 1.5, "HSE06": 1.57, "dielectric-dependent hybrid": 1.86, "methods_agree_on_the_sign": "yes"}}, "r²SCAN+rVV10_structure": {"cell_A": [[3.988, 3.988, 0.004], [3.964, -3.964, 0.0], [-2.0, -2.0, -10.208]], "fractional_positions": {"Sr": "0.1936 0.5000 0.3697; 0.9997 0.5000 0.9993; 0.6789 0.0000 0.3715; 0.3064 0.0000 0.6303; 0.5003 0.0000 0.0007; 0.8211 0.5000 0.6285", "Sn": "0.4030 0.5000 0.8050; 0.0970 0.0000 0.1950", "Ti": "0.8990 0.0000 0.8011; 0.6010 0.5000 0.1989", "O": "0.1539 0.2439 0.8197; 0.1539 0.7561 0.8197; 0.2707 0.5000 0.6047; 0.3461 0.2561 0.1803; 0.6532 0.2447 0.7922; 0.2293 0.0000 0.3953; 0.8370 0.0000 0.6124; 0.9599 0.0000 0.9968; 0.3461 0.7439 0.1803; 0.6532 0.7553 0.7922; 0.8468 0.7447 0.2078; 0.8468 0.2553 0.2078; 0.6630 0.5000 0.3876; 0.5401 0.5000 0.0032"}}, "run_times": ["a search with the learned potential PET-MAD (24 atoms): 136 s on 16 vCPUs (Intel Xeon).", "PBEsol relaxation in VASP, 4 runs (24 atoms): 294 to 551 s each on 16 vCPUs (AMD EPYC, Intel Xeon).", "PBEsol forces on displaced atoms in VASP, 5 runs (24 atoms): 796 to 1,267 s each on 16 vCPUs (AMD EPYC, Intel Xeon).", "r²SCAN+rVV10 relaxation in VASP, 2 runs (24 atoms): 1,085 to 1,315 s each on 16 vCPUs (AMD EPYC, Intel Xeon).", "PBEsol permittivity and Born charges by perturbation theory in VASP, 2 runs (24 atoms): 2,131 to 3,493 s each on 16 vCPUs (AMD EPYC, Intel Xeon).", "r²SCAN+rVV10 forces on displaced atoms in VASP, 5 runs (24 atoms): 704 to 990 s each on 16 vCPUs (AMD EPYC, Intel Xeon).", "r²SCAN+rVV10 relaxation under constant forces in VASP (24 atoms): 1,043 s on 16 vCPUs (AMD EPYC).", "r²SCAN+rVV10 levels on a fine mesh in VASP (24 atoms): 372 s on 16 vCPUs (AMD EPYC).", "PBEsol relaxation under constant forces in VASP (24 atoms): 461 s on 16 vCPUs (AMD EPYC).", "PBEsol levels on a fine mesh in VASP, 2 runs (24 atoms): 133 to 172 s each on 16 vCPUs (AMD EPYC, Intel Xeon).", "LDA relaxation in VASP (24 atoms): 490 s on 16 vCPUs (AMD EPYC).", "LDA forces on displaced atoms in VASP, 2 runs (24 atoms): 630 to 716 s each on 16 vCPUs (AMD EPYC).", "LDA permittivity and Born charges by perturbation theory in VASP (24 atoms): 1,807 s on 16 vCPUs (AMD EPYC).", "LDA relaxation under constant forces in VASP (24 atoms): 523 s on 16 vCPUs (AMD EPYC).", "LDA levels on a fine mesh in VASP (24 atoms): 200 s on 16 vCPUs (AMD EPYC).", "HSE06 single point in VASP (24 atoms): 786 s on 32 vCPUs (AMD EPYC).", "dielectric-dependent hybrid single point in VASP (24 atoms): 2,600 s on 32 vCPUs (AMD EPYC)."]}